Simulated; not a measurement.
{"material": "Fm-3m NbC(100) on P6₄22 TaSi₂(10-10)", "family": "joints between two conductors", "design": {"substrate": "TaSi2", "film": "NbC", "fit": 1}, "method": "One abrupt interface between two stoichiometric slabs in vacuum, at 0 K, with the film strained to the substrate. Indices are on the axes of each space group's standard setting. Each crystal was relaxed beforehand in r²SCAN+rVV10 in VASP. The learned potential PET-MAD ranked its faces and endings, and with D3 chose the arrangement, and but for magnetic metals and some other magnets set the film's thinning and inner displacements and each slab's far face, which DFT holds as they are. r²SCAN+rVV10 in our DFT code (PAW, 480 eV, dipole correction) relaxed up to 6 Å on each side of the interface, and the same atoms of each slab alone, for up to three pairs of endings. The values are those of the pair with the highest work of separation less the cost of its two cuts, which is the potential's less what the bare slabs gain in DFT.", "check_against_measurements": {"summary": "The works were compared with published values for 30 pairs. The 6 pairs of solid elements, whose values rest on estimated surface energies, were 0.27 J/m² off (root mean square), but the 24 of a metal on a carbide, nitride or boride, mostly measured as liquid drops and then raised by 28% (the median by which the solid metals' calculated surface energies exceed their liquids' measured surface tensions), were 1.3 J/m² too high on average, and their differences hardly beat predicting none (1.15 against 1.26 J/m²). The work functions of 41 faces, nearly all of elements, were 0.31 eV off, and 0.11 eV too low on average. Works between other compounds, and the distance, are unchecked. About a fifth of the library was added after this comparison: most of its magnets, ordered alloys and semimetals, every crystal of over 24 atoms, and those with Pr, Nd or a noble gas.", "properties": {"work of separation": {"bar": "missed, with an error in a change of 1.18 J/m², against a bar of 0.45 and 1.44 for predicting no change", "least_change_taken_as_resolved": "1.45 J/m²"}, "contact potential": {"bar": "missed, with an error in a change of 0.41 eV, against a bar of 0.30 and 0.82 for predicting no change", "least_change_taken_as_resolved": "0.45 eV"}}}, "warnings": ["Nothing tests how far the two crystals would react in time, or whether this interface could be grown. Other faces, endings or oxygen contents can give very different values."], "substrate": {"formula": "TaSi2", "space_group": "P6_422", "lattice_lengths_A": [4.767, 4.767, 6.553], "face": "(10-10)", "cells_in_the_ending": 1, "outer_planes_before_relaxing": "Ta, Si₂ at 0.7 Å, Si at 1.3 Å, Ta₂ at 2.1 Å", "on_the_relaxed_bare_face": "each element's outermost atom lies at a depth of 0.0 Å for Ta and 0.3 Å for Si", "bare_work_function_eV": 3.84}, "film": {"formula": "NbC", "space_group": "Fm-3m", "lattice_lengths_A": [4.475, 4.475, 4.475], "face": "(100)", "cells_in_the_ending": 1, "outer_planes_before_relaxing": "NbC, NbC at 2.2 Å", "on_the_relaxed_bare_face": "each element's outermost atom lies at a depth of 0.0 Å for C and 0.2 Å for Nb", "note": "The lattice lengths are the unstrained crystal's, and the bare levels the strained film's.", "bare_work_function_eV": 3.79}, "fit": "6 cells of NbC(100) on 2 of TaSi₂(10-10), with [011] along [0001], in 62.5 Å² and 126 atoms; the film is strained by +3.5% and +0.4% in the plane and −0.4% along its normal", "values": {"work_of_separation_J_per_m2": 2.74, "shortest_distance_across_A": 1.94, "contact_potential_eV": -0.04}, "standard_errors": {}, "definitions": {"work_of_separation_J_per_m2": "The energy to part the interface into two relaxed slabs, with the film still strained.", "shortest_distance_across_A": "The shortest distance between an atom of the substrate and one of the film.", "contact_potential_eV": "The film's work function less the substrate's, on the bare faces that join."}, "search": ["the learned potential PET-MAD, with D3's dispersion, relaxed 32 placings of 2 pairs of endings, and has a work of separation of 2.86 J/m² for this one", "TaSi₂ ends, before relaxing and in one cell of its face, in Ta, Si₂ at 0.7 Å, Si at 1.3 Å, Ta₂ at 2.1 Å", "NbC ends, before relaxing and in one cell of its face, in NbC, NbC at 2.2 Å"], "other_endings": ["in the same DFT with TaSi₂ ending in Si₂, Si at 0.7 Å, Ta₂ at 1.4 Å, Si at 2.2 Å, which ranks 0.61 J/m² behind: contact potential −0.68 eV and work of separation 2.13 J/m², with a bare work function of 4.47 eV for TaSi₂ and C–Si nearest across (its joined cell's furthest atom, of Si, moved 0.58 Å)"], "bonding": "shortest distance across 1.94 Å (C–Si, the film's atom first); contacts within 1.17 times their covalent radii and 0.7 Å of both atoms' shortest: C–Si 3.2 per nm² at 1.94–2.00 Å, C–Ta 3.2 per nm² at 2.08–2.14 Å, Nb–Si 3.2 per nm² at 2.73–2.76 Å", "structure": {"cell_A": [[0.0, 6.553, 0.0], [-9.534, 0.0, 0.0], [0.0, 0.0, 38.4]], "symbols": "Si Si Si Ta Ta Si Si Si Ta Si Si Si Ta Ta Si Si Si Ta Si Si Si Ta Ta Si Si Si Ta Si Si Si Ta Ta Si Si Si Ta Si Si Si Ta Ta Si Si Si Ta Si Si Si Ta Ta Si Si Si Ta Nb C Nb C Nb C Nb C Nb C Nb C Nb C Nb C Nb C Nb C Nb C Nb C Nb C Nb C Nb C Nb C Nb C Nb C Nb C Nb C Nb C Nb C Nb C Nb C Nb C Nb C Nb C Nb C Nb C Nb C Nb C Nb C Nb C Nb C Nb C Nb C", "substrate_atoms": 54, "positions_from_the_learned_potential_A": [[-1.36, 6.34, 7.02], [-3.39, 2.4, 7.02], [-0.0, 4.37, 7.45], [-3.64, 0.01, 8.17], [-1.13, 2.18, 8.18], [-2.38, 4.37, 8.8], [-3.49, 2.17, 9.6], [-1.27, 0.02, 9.6], [-4.77, 4.37, 10.22], [-3.53, 6.53, 10.88], [-1.24, 2.2, 10.88], [-2.39, 4.37, 11.49], [-1.19, 0.0, 12.26], [-3.58, 2.18, 12.26], [-4.76, 4.37, 12.98], [-1.13, 2.18, 13.68], [-3.63, 0.0, 13.65], [-2.38, 4.38, 14.27], [-1.16, 0.0, 15.02], [-3.6, 2.18, 14.96], [-9.53, 4.39, 15.51], [-3.59, 6.52, 16.32], [-1.16, 2.19, 16.37], [-2.39, 4.33, 17.05], [-3.6, 2.15, 17.7], [-0.58, 0.46, 18.27], [-4.71, 4.41, 18.23], [-6.13, 6.34, 7.02], [-8.16, 2.4, 7.02], [-4.77, 4.37, 7.45], [-8.4, 0.01, 8.17], [-5.9, 2.18, 8.18], [-7.15, 4.37, 8.8], [-8.26, 2.17, 9.6], [-6.04, 0.02, 9.6], [-0.0, 4.37, 10.22], [-8.3, 6.53, 10.88], [-6.01, 2.2, 10.88], [-7.15, 4.37, 11.49], [-5.96, 0.0, 12.26], [-8.34, 2.18, 12.26], [-9.53, 4.37, 12.98], [-5.9, 2.18, 13.66], [-8.41, 0.0, 13.67], [-7.15, 4.38, 14.27], [-5.9, 0.0, 14.96], [-8.38, 2.18, 14.95], [-4.77, 4.36, 15.52], [-8.32, 0.0, 16.36], [-5.94, 2.2, 16.33], [-7.11, 4.4, 17.06], [-8.28, 2.29, 17.67], [-5.94, 0.02, 17.75], [-0.08, 4.41, 18.17], [-3.61, 4.32, 31.18], [-5.2, 2.68, 31.38], [-5.2, 2.68, 29.07], [-3.61, 4.32, 29.13], [-3.61, 4.32, 26.88], [-5.2, 2.68, 26.88], [-5.19, 2.71, 24.64], [-3.6, 4.32, 24.64], [-3.61, 4.32, 22.37], [-5.19, 2.68, 22.46], [-5.22, 2.59, 20.37], [-3.69, 4.36, 20.16], [-0.43, 4.32, 31.18], [-2.02, 2.68, 31.38], [-2.02, 2.68, 29.07], [-0.43, 4.32, 29.13], [-0.44, 4.32, 26.88], [-2.02, 2.68, 26.88], [-2.01, 2.68, 24.62], [-0.44, 4.32, 24.65], [-0.44, 4.29, 22.34], [-2.03, 2.69, 22.35], [-2.1, 2.66, 20.2], [-0.42, 4.3, 20.19], [-6.79, 4.32, 31.18], [-8.38, 2.68, 31.38], [-8.38, 2.68, 29.07], [-6.79, 4.32, 29.13], [-6.79, 4.32, 26.88], [-8.38, 2.68, 26.88], [-8.4, 2.69, 24.66], [-6.8, 4.32, 24.65], [-6.78, 4.32, 22.43], [-8.38, 2.69, 22.47], [-8.28, 2.69, 20.31], [-6.69, 4.32, 20.09], [-3.61, 1.05, 31.18], [-5.2, 5.96, 31.38], [-5.2, 5.96, 29.07], [-3.61, 1.05, 29.13], [-3.61, 1.04, 26.88], [-5.2, 5.96, 26.88], [-5.19, 5.94, 24.65], [-3.61, 1.04, 24.67], [-3.57, 1.05, 22.48], [-5.2, 5.97, 22.51], [-5.25, 6.11, 20.41], [-3.61, 1.04, 20.16], [-0.43, 1.05, 31.18], [-2.02, 5.96, 31.38], [-2.02, 5.96, 29.07], [-0.43, 1.05, 29.13], [-0.44, 1.04, 26.88], [-2.02, 5.96, 26.88], [-2.02, 5.96, 24.63], [-0.44, 1.04, 24.62], [-0.45, 1.07, 22.34], [-2.01, 5.95, 22.38], [-2.11, 5.92, 20.25], [-0.43, 1.05, 20.11], [-6.79, 1.05, 31.18], [-8.38, 5.96, 31.38], [-8.38, 5.96, 29.07], [-6.79, 1.05, 29.13], [-6.79, 1.04, 26.88], [-8.38, 5.96, 26.88], [-8.4, 5.96, 24.63], [-6.79, 1.05, 24.69], [-6.83, 1.06, 22.51], [-8.39, 5.95, 22.43], [-8.29, 6.0, 20.32], [-6.8, 1.07, 20.19]], "relaxed_positions_A": [[-1.36, 6.34, 7.02], [-3.39, 2.4, 7.02], [-0.0, 4.37, 7.45], [-3.64, 0.01, 8.17], [-1.13, 2.18, 8.18], [-2.38, 4.37, 8.8], [-3.49, 2.17, 9.6], [-1.27, 0.02, 9.6], [-4.77, 4.37, 10.22], [-3.53, 6.53, 10.88], [-1.24, 2.2, 10.88], [-2.39, 4.37, 11.49], [-1.19, 0.0, 12.26], [-3.58, 2.18, 12.26], [-4.77, 4.37, 12.99], [-1.13, 2.17, 13.71], [-3.63, 0.01, 13.69], [-2.38, 4.37, 14.27], [-1.16, -0.01, 15.06], [-3.61, 2.19, 15.03], [-9.54, 4.4, 15.56], [-3.59, 6.53, 16.37], [-1.18, 2.2, 16.41], [-2.36, 4.37, 17.05], [-3.86, 1.78, 18.21], [-0.65, 0.5, 18.36], [-4.62, 4.36, 18.25], [-6.13, 6.34, 7.02], [-8.16, 2.4, 7.02], [-4.77, 4.37, 7.45], [-8.4, 0.01, 8.17], [-5.9, 2.18, 8.18], [-7.15, 4.37, 8.8], [-8.26, 2.17, 9.6], [-6.04, 0.02, 9.6], [-0.0, 4.37, 10.22], [-8.3, 6.53, 10.88], [-6.01, 2.2, 10.88], [-7.15, 4.37, 11.49], [-5.96, 0.0, 12.26], [-8.34, 2.18, 12.26], [-9.53, 4.37, 13.0], [-5.89, 2.17, 13.7], [-8.41, 0.01, 13.7], [-7.15, 4.37, 14.32], [-5.88, -0.01, 14.99], [-8.41, 2.2, 14.99], [-4.75, 4.34, 15.55], [-8.33, 0.03, 16.43], [-5.94, 2.17, 16.4], [-7.12, 4.39, 17.13], [-8.34, 2.33, 17.74], [-5.9, -0.06, 17.77], [-0.11, 4.45, 18.24], [-3.76, 4.39, 31.24], [-5.35, 2.75, 31.44], [-5.35, 2.75, 29.13], [-3.77, 4.39, 29.19], [-3.77, 4.39, 26.94], [-5.36, 2.75, 26.94], [-5.34, 2.76, 24.72], [-3.76, 4.39, 24.73], [-3.76, 4.37, 22.49], [-5.35, 2.75, 22.54], [-5.42, 2.67, 20.46], [-3.82, 4.42, 20.24], [-0.59, 4.39, 31.24], [-2.17, 2.75, 31.44], [-2.18, 2.75, 29.13], [-0.59, 4.39, 29.19], [-0.59, 4.39, 26.94], [-2.18, 2.75, 26.94], [-2.17, 2.76, 24.71], [-0.6, 4.39, 24.73], [-0.61, 4.38, 22.47], [-2.19, 2.76, 22.44], [-2.19, 2.78, 20.3], [-0.57, 4.36, 20.26], [-6.94, 4.39, 31.24], [-8.53, 2.75, 31.44], [-8.53, 2.75, 29.13], [-6.94, 4.39, 29.19], [-6.95, 4.39, 26.94], [-8.54, 2.75, 26.94], [-8.55, 2.74, 24.73], [-6.95, 4.39, 24.75], [-6.94, 4.39, 22.56], [-8.54, 2.76, 22.55], [-8.42, 2.72, 20.43], [-6.91, 4.38, 20.25], [-3.76, 1.12, 31.24], [-5.35, 6.03, 31.44], [-5.35, 6.03, 29.13], [-3.77, 1.11, 29.19], [-3.77, 1.11, 26.94], [-5.36, 6.03, 26.94], [-5.35, 6.03, 24.72], [-3.76, 1.12, 24.72], [-3.74, 1.11, 22.51], [-5.36, 6.03, 22.57], [-5.44, 6.11, 20.46], [-3.78, 1.14, 20.11], [-0.59, 1.12, 31.24], [-2.17, 6.03, 31.44], [-2.18, 6.03, 29.13], [-0.59, 1.11, 29.19], [-0.59, 1.11, 26.94], [-2.18, 6.03, 26.94], [-2.18, 6.03, 24.7], [-0.6, 1.11, 24.72], [-0.63, 1.11, 22.48], [-2.18, 6.01, 22.45], [-2.27, 5.99, 20.32], [-0.57, 1.09, 20.2], [-6.94, 1.12, 31.24], [-8.53, 6.03, 31.44], [-8.53, 6.03, 29.13], [-6.94, 1.11, 29.19], [-6.95, 1.11, 26.94], [-8.54, 6.03, 26.94], [-8.56, 6.01, 24.71], [-6.95, 1.11, 24.76], [-6.95, 1.13, 22.58], [-8.54, 6.03, 22.52], [-8.43, 6.07, 20.45], [-6.95, 1.12, 20.27]], "largest_force_eV_per_A": 0.065}, "run_times": ["structure search with the learned potential PET-MAD and D3 (126 atoms): 233 s on 16 vCPUs (Intel Xeon).", "r²SCAN+rVV10 relaxation of a slab in our DFT code, 6 runs (54 to 126 atoms): 72 to 1,061 s each on 16 vCPUs (Intel Xeon).", "r²SCAN+rVV10 single point of a slab in our DFT code, 5 runs (54 to 126 atoms): 35 to 408 s each on 16 vCPUs (AMD EPYC, Intel Xeon)."]}